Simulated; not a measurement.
{"formula": "SnSi2As4", "space_group": "P-42m", "property": "refractive index and optical absorption", "method": {"name": "r²SCAN by independent particles, moved to HSE06's gap, without excitons, local fields, phonons or spin–orbit coupling", "program": "dft", "known_error": "In our tests on 54 crystals with direct gaps over 1.2 eV, it missed the refractive index measured below the gap by 3% on average, while Abbe numbers were about a quarter too high, and absorption near the edge was often only half the measured."}, "caution": "Some of these results are doubtful; see the notes after them.", "structure": {"cell": {"a": 5.406, "c": 5.717}, "sites": [["Sn", "1a", 0, 0, 0], ["Si", "2f", 0.5, 0, 0.5], ["As", "4n", 0.2889, 0.2889, 0.2479]], "relaxed_in": "r²SCAN", "starting_structure": "a calculated one from the Alexandria database"}, "values": {"refractive_index_at_long_wavelengths": 3.8, "electronic_permittivity": 14.4, "refractive_index_at_589_nm": 4.3, "refractive_index_at_589_nm_by_polarisation": {"across c": 4.36, "along c": 4.23}, "birefringence_at_long_wavelengths": 0.275, "birefringence_at_589_nm": 0.132, "abbe_number": null, "onset_of_direct_absorption_at_1_per_μm_eV": 0.85, "onset_above_band_gap_eV": 0.54, "onset_of_direct_absorption_at_10_per_μm_eV": 1.74, "direct_absorption_at_589_nm_per_μm": 25, "efficiency_of_an_ideal_solar_cell_0.5_μm_thick_by_direct_absorption_percent": 4.0}, "ground_state": {"method": "r²SCAN", "program": "dft", "energy_above_hull_meV_per_atom": 69, "magnetic_order": "none"}, "notes_on_the_results": {"notes": ["Every transition is moved up by 0.25 eV, which makes the least direct gap 0.49 eV, as in HSE06. The band gap in HSE06 is 0.31 eV, and without phonons nothing is absorbed between the two.", "The transition across r²SCAN's least direct gap, at Γ, is weak: its Kane energy 2|p|²/m is 0.15 eV, as a mean over polarisations (0.00 across c and 0.45 along c). The first transition at that point whose mean Kane energy is 1 eV or more lies 0.28 eV higher.", "Direct absorption that is under 1 per μm, but can still matter in a thick piece, begins at the least direct gap of 0.49 eV.", "Some polarisation reaches 1 per μm at 0.80 eV, and at 1.34 eV all of them do, a spread of 0.54 eV. By axis, it is first reached at 0.80 eV across c and 1.34 eV along c.", "Up to 7 eV, the mean ε₂, smoothed by 0.1 eV, has a peak of 27 at 4.2 eV.", "Light of 589 nm lies above the direct gap, so the index there is the real part of a complex one, which we haven't tested and which can change fast with the wavelength. The mean index doesn't rise from 656 nm to 486, where it is 4.46 and 4.08, so it has no Abbe number.", "Sunlight (AM1.5G) offers 68.9 mA/cm² above the band gap of 0.31 eV, of which a film 500 nm thick on a mirror, with no reflection at its front, absorbs 53.4 by direct transitions. With only the radiative loss of a perfect absorber with that gap, a film's efficiency would be 4.0%. That is as uncertain as the absorption near the edge.", "The shift exceeds the gap that it corrects, so the strength of the absorption near the edge is uncertain.", "The onsets share the error of HSE06's gap. In our tests on 27 semiconductors to which it gave under 1 eV, HSE06 missed the measured gap by 0.2 eV on average.", "The remaining notes are on the crystal's structure and ground state.", "In r²SCAN, a gap as narrow as this crystal's is often half the real one, or less."]}, "run_times": {"this_property": ["HSE06 single point with band energies, 2 runs (7 atoms, 5×5×5 k-mesh, bands at 5 k-points): 24 to 33 s each on 16 vCPUs (AMD EPYC).", "r²SCAN single point with independent-particle optics (7 atoms, 192 k-points, 48-point k-mesh for the optics, 73 bands, k·p interpolation between the k-points): 26 s on 4 vCPUs (AMD EPYC).", "r²SCAN single point with independent-particle optics (7 atoms, 192 k-points, 1 k-point for the optics, 10 empty bands): 12 s on 4 vCPUs (AMD EPYC).", "Together these used 18 vCPU-minutes."]}}